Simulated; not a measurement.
{"formula": "C2H3AgN4", "space_group": "C2/c", "property": "band gap", "method": {"name": "HSE06, without phonons or spin–orbit coupling, but for the values that name the coupling", "program": "dft"}, "notes": ["Coordinates of k are in the reciprocal axes of the conventional cell.", "The remaining notes are on the crystal's structure and ground state.", "Another structure of this formula may hold other molecules, as an isomer does, and then isn't a form of the same compound."], "caution": "The crystal's structure or ground state is in some doubt; see the notes after the results.", "structure": {"cell": {"a": 9.463, "b": 11.384, "c": 7.483, "beta": 96.68}, "sites": [["Ag", "8f", 0.1222, 0.1191, 0.1268], ["C", "8f", 0.0681, 0.3727, 0.5467], ["C", "8f", 0.1227, 0.2594, 0.6218], ["N", "8f", 0.0737, 0.1545, 0.565], ["N", "8f", 0.1475, 0.0759, 0.6723], ["N", "8f", 0.2249, 0.246, 0.7596], ["N", "8f", 0.2376, 0.1299, 0.7894], ["H", "8f", 0.0404, 0.3871, 0.9216], ["H", "8f", 0.0633, 0.3726, 0.4004], ["H", "8f", 0.1356, 0.4451, 0.6007]], "relaxed_in": "r²SCAN+rVV10", "starting_structure": "a measured one from the Crystallography Open Database"}, "values": {"band_gap_eV": 4.89, "gap_type": "direct", "valence_top_at": "zone-boundary point k = (0, 1, 0)", "conduction_bottom_at": "zone-boundary point k = (0, 1, 0)", "least_direct_gap_eV": 4.89, "band_gap_with_spin_orbit_eV": 4.85}, "ground_state": {"method": "r²SCAN+rVV10", "program": "dft", "energy_above_hull_meV_per_atom": 287, "band_gap_eV": 3.55, "magnetic_order": "none"}, "notes_on_the_results": {"notes": ["The gap with spin–orbit coupling is HSE06's, less the 0.04 eV that the coupling takes from the gap in r²SCAN on this structure.", "The remaining notes are on the crystal's structure and ground state.", "The crystal's strongest bonds, judged by their lengths, formed layers before its relaxation, and now form a three-dimensional network.", "Another structure of this formula, in space group C2/c too but with its atoms arranged differently, lies 73 meV per atom below the crystal."], "on_the_method": {"known_error": "In our tests on crystals other than halides to which it gave 4 to 6 eV, HSE06 missed 14 measured band gaps by 0.4 eV on average, nearly always too narrow, and 28 edges of absorption by as much, either way."}}, "run_times": {"this_property": ["HSE06 single point with band energies (40 atoms, 18 k-points, bands at 6 k-points): 51 s on 16 vCPUs (AMD EPYC).", "r²SCAN single point (40 atoms, 3×3×3 k-mesh): 19 s on 4 vCPUs (AMD EPYC).", "r²SCAN single point (40 atoms, 96 k-points): 11 s on 16 vCPUs (AMD EPYC).", "r²SCAN single point with band energies, 2 runs (40 atoms, 3×3×3 k-mesh): 12 s (bands at 74 k-points) and 13 s (bands at 31 k-points) on 16 vCPUs (AMD EPYC).", "r²SCAN+SOC single point with band energies (40 atoms, 3×3×3 k-mesh, with a search for the band edges over many further k-points): 19 s on 16 vCPUs (AMD EPYC).", "Together these used 30 vCPU-minutes.", "Of these, the runs added for a study of the band edges with spin–orbit coupling (methods run: r²SCAN, r²SCAN+SOC) used 16 vCPU-minutes.", "A calculation may also rest on runs that weren't added for it."]}}